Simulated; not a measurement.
{"formula": "TaMoRhPt", "space_group": "Pmmm", "property": "orbital make-up of the electronic states", "method": {"name": "r²SCAN, with Löwdin's projections of the states", "program": "our DFT code", "known_error": "In our tests on 61 crystals, our DFT code and VASP agreed within 0.05 eV on a centre and 1 point on a share nine times in ten, but another choice of orbitals often changes a share by 10 to 60% of itself, and typically moves a centre by 0.1 eV, or by 0.3 for an early metal's d and 0.7 for a metal's p."}, "notes": ["Our DFT code projects the states on free atoms' orbitals, made orthogonal by Löwdin's method, and our own script averages over energy, so counts and shares are approximate.", "A shell's centre is the mean energy of the middle 80% of its filled states, over all its element's atoms, and its marks are the means around their 10% and 90% points. Its count includes its share of the bonds, so a formally empty shell has one too.", "Energies are from the Fermi level, and states are counted down to −12 eV, or −17 for Ta 5d and Mo 4d. A shell may have gaps between its marks, so its centre is a mean and needn't be a level. Weight in a distant band can pull a mark far out, and the centre too.", "Densities of states are of both spins, and are converged to about 5%, except beside narrow peaks and in dips. Those at the Fermi level are averaged over about 0.1 eV, so beside a steep edge they take in its tail.", "The rest of the states lies in shells that aren't named, such as most elements' outer s, or in no orbital, as between the atoms. Most metals' empty p shells aren't projected on, so their neighbours' counts and shares take in part of that weight.", "These states are calculated without spin–orbit coupling, which would split Pt 5d and Ta 5d."], "values": {"filled_shells": {"Ta 5d": {"electrons_per_atom": 3.9, "centre_eV": -2.91, "lower_mark_eV": -5.8, "upper_mark_eV": -0.7}, "Mo 4d": {"electrons_per_atom": 5.3, "centre_eV": -2.58, "lower_mark_eV": -5.6, "upper_mark_eV": -0.5}, "Rh 4d": {"electrons_per_atom": 8.2, "centre_eV": -3.13, "lower_mark_eV": -5.5, "upper_mark_eV": -1.2}, "Pt 5d": {"electrons_per_atom": 8.7, "centre_eV": -4.36, "lower_mark_eV": -5.9, "upper_mark_eV": -1.9}}, "states_at_the_fermi_level_per_eV_per_atom": 0.44, "mean_states_per_eV_per_atom_in_ranges_from_the_fermi_level": {"−1.5 to 0 eV": 0.86, "−0.3 to 0 eV": 0.52, "0 to 0.3 eV": 0.46, "0 to 1.5 eV": 0.64}, "shares_at_the_fermi_level_percent": {"Mo 4d": 43, "Ta 5d": 19, "Rh 4d": 16, "Pt 5d": 11, "the rest": 11}, "states_at_the_fermi_level_per_eV_per_atom_of_its_element": {"Ta 5d": 0.34, "Mo 4d": 0.76, "Rh 4d": 0.29, "Pt 5d": 0.19}}, "structure": {"cell": {"a": 3.911, "b": 3.918, "c": 3.993}, "sites": [["Ta", "1a", 0, 0, 0], ["Mo", "1f", 0.5, 0.5, 0], ["Rh", "1d", 0.5, 0, 0.5], ["Pt", "1g", 0, 0.5, 0.5]], "relaxed_in": "r²SCAN", "starting_structure": "a calculated one from the Alexandria database"}, "ground_state": {"method": "r²SCAN", "program": "our DFT code", "energy_above_hull_meV_per_atom": 50, "magnetic_order": "none"}, "notes_on_the_results": {"notes": ["Within 1.5 eV of the Fermi level the density of states, per eV and atom and averaged over about 0.1 eV, is highest (1.32) at the lower end of that range. Within 1.5 eV of the Fermi level it is lowest (0.31) at +1.45 eV."]}, "run_times": {"this_property": ["Our DFT code, r²SCAN single point with density of states (4 atoms, 9×9×9 k-mesh, 17×17×17 k-mesh for the density of states): 34 s on 4 vCPUs (Intel Xeon)."]}}